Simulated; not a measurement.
{"series": "Exchange of X in ZrX4 with H2S, in the gas", "what_changes": "the ligand X", "about": "These values are gathered from the members' own records, and the series may have further members that aren't given here. A pair of members is compared in the methods that have both. The methods disagree on it if two put it in opposite orders, each by more than any stated margin, and it's otherwise too close to tell if one is within that margin. Signs are counted likewise. A percentage is null where the mean size is within the margin. Agreement between methods doesn't show that they're right.", "quantities": [{"quantity": "the reaction's enthalpy at 298 K, in kJ/mol", "methods_and_checks": ["Single points, in Gaussian bases, on PBE0-D3(BJ) structures, with shared vibrational and spin–orbit terms. CCSD(T) is in a triple-zeta basis, with MP2's correction to quadruple zeta. A member may never have been made. The check that follows covers only the members that are marked as within it. On 30 measured exchange enthalpies (nearly all the mean, per ligand, of replacing all of a centre's halides, methyls or hydrides with HF or water), ωB97M-V is off by a mean of 5 kJ/mol (11%), and passes the marks that were set beforehand."], "members": [{"member": "ZrH4 (X = H)", "ωB97M-V": -138.7, "PBE0-D3(BJ)": -144.5, "r²SCAN-D4": -153.8, "ωB97M(2)": -146.3, "CCSD(T)": -146.4}, {"member": "ZrMe4 (X = Me)", "ωB97M-V": -140.8, "PBE0-D3(BJ)": -144.0, "r²SCAN-D4": -147.1, "ωB97M(2)": -146.5, "CCSD(T)": -144.8}, {"member": "ZrEt4 (X = Et)", "ωB97M-V": -156.2, "PBE0-D3(BJ)": -156.4, "r²SCAN-D4": -160.5, "ωB97M(2)": -161.3, "CCSD(T)": -158.0}, {"member": "ZrF4 (X = F)", "ωB97M-V": 96.1, "PBE0-D3(BJ)": 86.4, "r²SCAN-D4": 93.3, "ωB97M(2)": 94.1, "CCSD(T)": 89.6}, {"member": "ZrCl4 (X = Cl)", "ωB97M-V": 66.7, "PBE0-D3(BJ)": 62.1, "r²SCAN-D4": 64.7, "ωB97M(2)": 65.0, "CCSD(T)": 63.4}, {"member": "ZrBr4 (X = Br)", "ωB97M-V": 64.7, "PBE0-D3(BJ)": 62.9, "r²SCAN-D4": 64.2, "ωB97M(2)": 67.5, "CCSD(T)": 65.5}, {"member": "ZrI4 (X = I)", "ωB97M-V": 50.4, "PBE0-D3(BJ)": 52.7, "r²SCAN-D4": 51.4, "ωB97M(2)": 58.4, "CCSD(T)": 56.2}, {"member": "Zr(NMe2)4 (X = NMe2, dimethylamido)", "ωB97M-V": -45.3, "PBE0-D3(BJ)": -49.5, "r²SCAN-D4": -48.8, "ωB97M(2)": -47.5, "CCSD(T)": -44.7}, {"member": "Zr(NEtMe)4 (X = NEtMe, ethylmethylamido)", "ωB97M-V": -48.5, "PBE0-D3(BJ)": -53.1, "r²SCAN-D4": -53.6, "ωB97M(2)": -51.0}, {"member": "Zr(NEt2)4 (X = NEt2, diethylamido)", "ωB97M-V": -55.2, "PBE0-D3(BJ)": -60.4, "r²SCAN-D4": -59.7, "ωB97M(2)": -58.3}, {"member": "Zr(OMe)4 (X = OMe, methoxo)", "ωB97M-V": 36.6, "PBE0-D3(BJ)": 29.0, "r²SCAN-D4": 32.6, "ωB97M(2)": 34.8, "CCSD(T)": 35.5}, {"member": "Zr(OEt)4 (X = OEt, ethoxo)", "ωB97M-V": 37.8, "PBE0-D3(BJ)": 30.5, "r²SCAN-D4": 33.6, "ωB97M(2)": 36.3, "CCSD(T)": 38.1}, {"member": "Zr(OiPr)4 (X = OiPr, isopropoxo)", "ωB97M-V": 38.2, "PBE0-D3(BJ)": 30.4, "r²SCAN-D4": 33.3, "ωB97M(2)": 37.1}, {"member": "Zr(OtBu)4 (X = OtBu, tert-butoxo)", "ωB97M-V": 39.7, "PBE0-D3(BJ)": 31.9, "r²SCAN-D4": 33.9, "ωB97M(2)": 38.8}], "agreement": {"margin": 4.0, "all methods": {"on_each_member's_sign": {"agree": 14, "disagree": 0}, "on_each_pair's_order": {"agree": 82, "disagree": 0, "too_close_to_tell": 9}}, "PBE0-D3(BJ) against ωB97M-V": {"on_each_member's_sign": {"agree": 14, "disagree": 0}, "on_each_pair's_order": {"agree": 82, "disagree": 0, "too_close_to_tell": 9}, "mean_difference": -4.82, "mean_absolute_difference_as_percent_of_the_mean_size": 7.1, "mean_absolute_difference_in_changes_between_members_as_percent_of_their_mean_size": 3.9}, "r²SCAN-D4 against ωB97M-V": {"on_each_member's_sign": {"agree": 14, "disagree": 0}, "on_each_pair's_order": {"agree": 82, "disagree": 0, "too_close_to_tell": 9}, "mean_difference": -4.43, "mean_absolute_difference_as_percent_of_the_mean_size": 6.3, "mean_absolute_difference_in_changes_between_members_as_percent_of_their_mean_size": 3.8}, "ωB97M(2) against ωB97M-V": {"on_each_member's_sign": {"agree": 14, "disagree": 0}, "on_each_pair's_order": {"agree": 82, "disagree": 0, "too_close_to_tell": 9}, "mean_difference": -1.74, "mean_absolute_difference_as_percent_of_the_mean_size": 4.5, "mean_absolute_difference_in_changes_between_members_as_percent_of_their_mean_size": 4.0}, "CCSD(T) against ωB97M-V": {"on_each_member's_sign": {"agree": 10, "disagree": 0}, "on_each_pair's_order": {"agree": 42, "disagree": 0, "too_close_to_tell": 3}, "mean_difference": -1.69, "mean_absolute_difference_as_percent_of_the_mean_size": 3.8, "mean_absolute_difference_in_changes_between_members_as_percent_of_their_mean_size": 4.1}}}, {"quantity": "the saddle point's enthalpy over the separate reactants at 298 K, in kJ/mol", "methods_and_checks": ["Single points, in Gaussian bases, on PBE0-D3(BJ) structures, with shared vibrational and spin–orbit terms. CCSD(T) is in a triple-zeta basis, with MP2's correction to quadruple zeta. A member may never have been made. The check that follows covers only the members that are marked as within it. A check on 9 measured activation energies (of β-hydride elimination from alkyls of B, Al and Ga, and of the decay of SiH4, Si2H6 and GeH4) missed its marks, as only 5 gave a saddle in PBE0. With ωB97M-V added for such saddles, 9 of the same cases give one, and ωB97M-V is off by a mean of 10 kJ/mol (6.3%), and most on Si2H6, whose saddle lies under its products. Its changes between like molecules are 83% off, and too few are clear for a verdict. Any complex of the two reactants isn't calculated here. Where a Lewis acid meets a base such as NH3 or H2O, the barrier from their complex can be higher by 100 kJ/mol or more."], "members": [{"member": "ZrH4 (X = H)", "note": "The saddle lies below the separate reactants, which first bind to each other.", "ωB97M-V": -24.0, "PBE0-D3(BJ)": -37.9, "r²SCAN-D4": -40.4, "ωB97M(2)": -26.8, "CCSD(T)": -26.1}, {"member": "ZrMe4 (X = Me)", "ωB97M-V": 24.4, "PBE0-D3(BJ)": 9.7, "r²SCAN-D4": 6.4, "ωB97M(2)": 22.4, "CCSD(T)": 20.8}, {"member": "ZrEt4 (X = Et)", "ωB97M-V": 2.5, "PBE0-D3(BJ)": -6.8, "r²SCAN-D4": -8.5, "ωB97M(2)": 1.1, "CCSD(T)": 0.8}, {"member": "ZrF4 (X = F)", "note": "In enthalpy the saddle lies below the separate products, so parting those takes more than this barrier.", "ωB97M-V": 54.9, "PBE0-D3(BJ)": 44.0, "r²SCAN-D4": 39.5, "ωB97M(2)": 56.2, "CCSD(T)": 55.4}, {"member": "ZrCl4 (X = Cl)", "note": "In enthalpy the saddle lies below the separate products, so parting those takes more than this barrier.", "ωB97M-V": 65.2, "PBE0-D3(BJ)": 48.8, "r²SCAN-D4": 49.1, "ωB97M(2)": 65.7, "CCSD(T)": 65.7}, {"member": "ZrBr4 (X = Br)", "ωB97M-V": 68.0, "PBE0-D3(BJ)": 52.4, "r²SCAN-D4": 54.5, "ωB97M(2)": 70.9, "CCSD(T)": 68.2}, {"member": "ZrI4 (X = I)", "ωB97M-V": 66.5, "PBE0-D3(BJ)": 48.9, "r²SCAN-D4": 52.1, "ωB97M(2)": 72.5, "CCSD(T)": 68.7}, {"member": "Zr(NMe2)4 (X = NMe2, dimethylamido)", "note": "The saddle lies below the separate reactants, which first bind to each other.", "ωB97M-V": -2.0, "PBE0-D3(BJ)": -14.8, "r²SCAN-D4": -14.7, "ωB97M(2)": -3.0, "CCSD(T)": -4.6}, {"member": "Zr(NEtMe)4 (X = NEtMe, ethylmethylamido)", "ωB97M-V": 4.0, "PBE0-D3(BJ)": -9.3, "r²SCAN-D4": -11.4, "ωB97M(2)": 4.0}, {"member": "Zr(NEt2)4 (X = NEt2, diethylamido)", "ωB97M-V": 4.9, "PBE0-D3(BJ)": -9.2, "r²SCAN-D4": -9.5, "ωB97M(2)": 3.8}, {"member": "Zr(OMe)4 (X = OMe, methoxo)", "note": "In enthalpy the saddle lies below the separate products, so parting those takes more than this barrier.", "ωB97M-V": 14.5, "PBE0-D3(BJ)": 2.0, "r²SCAN-D4": -2.5, "ωB97M(2)": 13.4, "CCSD(T)": 13.3}, {"member": "Zr(OEt)4 (X = OEt, ethoxo)", "note": "In enthalpy the saddle lies below the separate products, so parting those takes more than this barrier.", "ωB97M-V": 11.0, "PBE0-D3(BJ)": -1.2, "r²SCAN-D4": -4.9, "ωB97M(2)": 10.5, "CCSD(T)": 10.3}, {"member": "Zr(OiPr)4 (X = OiPr, isopropoxo)", "note": "In enthalpy the saddle lies below the separate products, so parting those takes more than this barrier.", "ωB97M-V": 9.2, "PBE0-D3(BJ)": -2.7, "r²SCAN-D4": -6.2, "ωB97M(2)": 9.1}, {"member": "Zr(OtBu)4 (X = OtBu, tert-butoxo)", "note": "In enthalpy the saddle lies below the separate products, so parting those takes more than this barrier.", "ωB97M-V": 6.8, "PBE0-D3(BJ)": -4.2, "r²SCAN-D4": -7.2, "ωB97M(2)": 7.7}], "agreement": {"margin": 4.0, "all methods": {"on_each_member's_sign": {"agree": 6, "disagree": 4, "too_close_to_tell": 4}, "on_each_pair's_order": {"agree": 73, "disagree": 0, "too_close_to_tell": 18}}, "PBE0-D3(BJ) against ωB97M-V": {"on_each_member's_sign": {"agree": 6, "disagree": 2, "too_close_to_tell": 6}, "on_each_pair's_order": {"agree": 78, "disagree": 0, "too_close_to_tell": 13}, "mean_difference": -13.3, "mean_absolute_difference_as_percent_of_the_mean_size": 52.0, "mean_absolute_difference_in_changes_between_members_as_percent_of_their_mean_size": 8.1}, "r²SCAN-D4 against ωB97M-V": {"on_each_member's_sign": {"agree": 6, "disagree": 4, "too_close_to_tell": 4}, "on_each_pair's_order": {"agree": 73, "disagree": 0, "too_close_to_tell": 18}, "mean_difference": -15.0, "mean_absolute_difference_as_percent_of_the_mean_size": 58.6, "mean_absolute_difference_in_changes_between_members_as_percent_of_their_mean_size": 6.3}, "ωB97M(2) against ωB97M-V": {"on_each_member's_sign": {"agree": 10, "disagree": 0, "too_close_to_tell": 4}, "on_each_pair's_order": {"agree": 79, "disagree": 0, "too_close_to_tell": 12}, "mean_difference": 0.114, "mean_absolute_difference_as_percent_of_the_mean_size": 6.0, "mean_absolute_difference_in_changes_between_members_as_percent_of_their_mean_size": 7.3}, "CCSD(T) against ωB97M-V": {"on_each_member's_sign": {"agree": 8, "disagree": 0, "too_close_to_tell": 2}, "on_each_pair's_order": {"agree": 41, "disagree": 0, "too_close_to_tell": 4}, "mean_difference": -0.85, "mean_absolute_difference_as_percent_of_the_mean_size": 4.6, "mean_absolute_difference_in_changes_between_members_as_percent_of_their_mean_size": 5.3}}}]}